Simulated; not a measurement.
{"formula": "PdPuO4", "space_group": "P2_1/c", "property": "magnetic ground state among collinear orders", "method": {"name": "r²SCAN+U (U = 1 eV on Pu)", "program": "dft", "known_error": "Our tests don't give its error for the magnetic order of a compound of Np or Pu, and it can choose the wrong order, or give one to a crystal that really has none."}, "notes": ["The moments are spins alone, and a site's is that within a sphere whose radius is about 0.4 of its atom's shortest bond.", "A label such as O1 counts that element's sites, in the structure's order.", "The values with spin–orbit coupling rest on a further run, with no atom moved and the spins started along c. All the others leave it out. A small change in an actinide's spin doesn't show that the coupling matters little.", "The moments on plutonium are the spins alone, without the orbital moment, which opposes the spin and is usually as large or larger. The real moments on plutonium, and their order, may be quite different, or they may vanish."], "caution": "Some of these results are doubtful; see the notes after them.", "values": {"magnetic_order": "antiferromagnetic", "kind_of_order_is_decided_in_this_method": true, "net_moment_μB_per_formula_unit": 0.0, "site_moments_μB": {"Pd": [0.41, -0.41], "Pu": [2.88, -2.88], "O1": [0.21, -0.21, 0.09, -0.09], "O2": [0.09, -0.09]}, "with_spin_orbit": {"sizes_of_spin_moments_μB": {"Pd": 0.41, "Pu": 2.66, "O": {"from": 0.05, "to": 0.17}}}, "without_it_on_the_same_k_points": {"sizes_of_spin_moments_μB": {"Pd": 0.41, "Pu": 2.88, "O": {"from": 0.09, "to": 0.21}}}, "list_of_orders": [{"order": "the ground state's order (spins opposed in half of the Pd–Pu pairs at 3.13 Å, half at 3.87 Å, all of the Pd–Pd pairs at 3.96 Å, none of the Pu–Pu pairs at 3.96 Å and 1/3 of the Pd–Pd pairs at 5.82 Å)", "energy_meV_per_magnetic_atom": -28}, {"order": "spins opposed in all of the Pd–Pu pairs at 3.13 Å, none at 3.87 Å, all of the Pd–Pd pairs at 3.96 Å, all of the Pu–Pu pairs at 3.96 Å and 2/3 of the Pd–Pd pairs at 5.82 Å", "energy_meV_per_magnetic_atom": -27}, {"order": "spins opposed in half of the Pd–Pu pairs at 3.13 Å, none at 3.87 Å, half of the Pd–Pd pairs at 3.96 Å, half of the Pu–Pu pairs at 3.96 Å and 1/3 of the Pd–Pd pairs at 5.82 Å", "energy_meV_per_magnetic_atom": -23}, {"order": "Pd opposed to Pu (spins opposed in all of the Pd–Pu pairs at 3.13 Å, all at 3.87 Å, none of the Pd–Pd pairs at 3.96 Å, none of the Pu–Pu pairs at 3.96 Å and none of the Pd–Pd pairs at 5.82 Å)", "energy_meV_per_magnetic_atom": 0}, {"order": "Pd opposed to Pu (spins opposed in all of the Pd–Pu pairs at 3.13 Å, all at 3.87 Å, none of the Pd–Pd pairs at 3.96 Å, none of the Pu–Pu pairs at 3.96 Å and none of the Pd–Pd pairs at 5.82 Å) with another filling of the orbitals", "energy_meV_per_magnetic_atom": 37}]}, "structure": {"cell": {"a": 5.804, "b": 5.108, "c": 6.041, "beta": 116.29}, "sites": [["Pd", "2a", 0, 0, 0], ["Pu", "2d", 0.5, 0, 0.5], ["O", "4e", 0.1506, 0.1842, 0.3423], ["O", "4e", 0.3457, 0.6705, 0.6445]], "relaxed_in": "r²SCAN+U (U = 1 eV on Pu)", "starting_structure": "a calculated one from the Alexandria database"}, "ground_state": {"method": "r²SCAN+U", "program": "dft", "energy_above_hull_meV_per_atom": 164}, "notes_on_the_results": {"notes": ["By their coarse meshes of k-points, the list's energies can be several meV off.", "Spins are parallel out to 5.11 Å, and opposed in all of the Pu–Pu pairs at 5.81 Å and in none at 6.04 Å. The spins form alternating (100) layers, 5.2 Å apart.", "This is the lowest state found from 20 collinear starts. The list's distances and energies, per Pu, are from rougher runs with fewer k-points, on the structure relaxed from parallel spins. With the two compared states relaxed and with the full k-points, this state lies 23 meV per Pu below parallel spins. The list leaves out further states, from −23 up. In the list, the states at 0 and +37 are metals.", "In its magnetic order, a distortion shifts atoms by up to 0.02 Å, which is averaged out in the structure that is given.", "The electrons with a U may settle in several states, and this is the lowest that a search found in this cell.", "The crystal has moments on Pd, which has no U, and in our tests on such compounds the gap in r²SCAN+U was typically a third of HSE06's."]}}